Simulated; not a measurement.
{"formula": "KSrCeCl6", "space_group": "P-31c", "property": "band gap", "method": {"name": "HSE06, without phonons or spin–orbit coupling", "program": "dft", "known_error": "We have no test on such magnets, and in our tests on 44 magnetic insulators of 3d metals HSE06 missed the measured gap by 0.7 eV on average."}, "notes": ["The remaining notes are on the crystal's structure and ground state.", "r²SCAN+U can choose the wrong magnetic order, or give one to a crystal that really has none."], "caution": "The crystal's structure or ground state is in some doubt; see the notes after the results.", "structure": {"cell": {"a": 7.466, "c": 12.858}, "sites": [["K", "2b", 0, 0, 0], ["Sr", "2c", "1/3", "2/3", 0.25], ["Ce", "2d", "2/3", "1/3", 0.25], ["Cl", "12i", 0.0125, 0.3666, 0.6318]], "relaxed_in": "r²SCAN+U (U = 1 eV on Ce)", "starting_structure": "a calculated one from the Alexandria database"}, "values": {"band_gap_eV": 4.87, "gap_type": "direct", "valence_top_at": "M", "conduction_bottom_at": "M", "least_direct_gap_eV": 4.87, "sizes_of_the_largest_moments_within_atomic_spheres_μB": {"Ce": 0.98}}, "ground_state": {"method": "r²SCAN+U", "program": "dft", "energy_above_hull_meV_per_atom": 52, "band_gap_eV": 2.17, "magnetic_order": "ferromagnetic", "kind_of_order_is_decided_in_this_method": false}, "notes_on_the_results": {"notes": ["Both edges belong to the majority spin.", "The remaining notes are on the crystal's structure and ground state.", "The magnetic order is undecided, since the lowest states are too close to rank with confidence. The spins lie 7.5 Å or more apart and hardly couple, so they would be paramagnetic at all but the lowest temperatures."]}, "run_times": {"this_property": ["HSE06 single point with band energies (18 atoms, 18 k-points, bands at 3 k-points, spin-polarised): 4.7 min on 16 vCPUs (Intel Xeon)."]}}